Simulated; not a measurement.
{"material": "amorphous SiO₂/largely crystalline HfO₂ with an oxide layer of 75% Nb and 25% Mg", "family": "dipole layers between amorphous silica and largely crystalline hafnia", "design": {"dopant": "Mg", "codopant": "Nb", "share": 75}, "added_cations_1e14_per_cm2": {"Mg": 1.81, "Nb": 5.44}, "method": "Learned potentials made this structure. NEP89 quenched the two films, and PET-MAD relaxed them, and then, with every mass set to 25 u, melted the middle of the stack at 5000 K, held it at 3200 K for 4.5 ps, cooled it to 1400 K in 9 ps and then to 100 K, and relaxed it. r²SCAN at 500 eV (PAW, Γ point, dipole correction) then relaxed it for up to 12 steps, towards 0.12 eV/Å. Atoms tagged 0 stayed where the potentials put them, and those tagged 2 moved as one body. The undoped stacks' and crystalline oxides' values were calculated beforehand in the DFT code, with the same PAW files. A threshold shift is the vacuum step of a blank, which is the same stack with a layer of HfO₂, less this stack's.", "check_against_measurements": "This method missed its check: for six elements, differences between mean shifts were 0.32 V off, where 0.25 was allowed and predicting no change gives 0.44. That supports a large change's direction, and not its size. The other quantities are unchecked. No measured shift was compared for Nb.", "limits": "There is no silicon channel, gate metal or fixed charge, and the layer was put at the interface by hand. The potentials have no explicit long-range electrostatics. PET-MAD's energies favour large dipoles more than r²SCAN's do, so it probably exaggerates differences between layers. The slab's free faces can set its gap. The melt's height is fixed by an assumed volume for each oxide, which the added thickness mostly repeats.", "note": "This is one small glass. Its step scatters from glass to glass by 0.6 to 1.2 V, depending on the layer, so only the mean of many is a prediction. A state's shares are as the DFT code divides it among the atoms, and another division would give other shares.", "zero_of_the_shifts": "The blank only adds HfO₂ to HfO₂, which should shift nothing, yet its vacuum step lies 0.26 ± 0.05 V from that of the stack with no layer, for an unknown cause. So the zero of these shifts is unsure by about that much, and those from the blank were mostly more negative than the measured ones. This layer's mean shift is negative from the blank and positive from the stack with no layer, so the calculation doesn't show which way it moves a threshold.", "threshold_shift_of_all_cells_V": {"mean": -0.23, "standard_error": 0.07, "cells": 128, "mean_from_the_stack_with_no_layer": 0.035}, "r2SCAN": {"vacuum_step_hafnia_less_silica_eV": -2.389, "slab_gap_eV": 2.411, "highest_filled_state_shares": {"O": 0.94, "Si": 0.05, "Hf": 0.0, "Nb": 0.0, "Mg": 0.01}, "lowest_empty_state_shares": {"O": 0.32, "Si": 0.01, "Hf": 0.02, "Nb": 0.65, "Mg": 0.0}, "threshold_shift_V": 1.02, "largest_force_left_eV_per_angstrom": 0.118, "dopants": {"Mg": {"effective_coordination_number": 4.09, "oxygen_bond_angstrom": 2.011, "share_of_its_oxygens_on_Si": 0.33, "share_of_its_oxygens_on_Hf": 0.33}, "Nb": {"effective_coordination_number": 4.03, "oxygen_bond_angstrom": 1.866, "share_of_its_oxygens_on_Si": 0.39, "share_of_its_oxygens_on_Hf": 0.39}}, "Si_O_Si_bridges": 42, "oxygens_on_one_Si": 12, "O_O_bonds": 0}, "structure_from_the_learned_potentials": {"cell_angstrom": [10.5, 10.5, 29.0], "elements": "O O Si O O O O Si Si O O Si O O O Si O O Si Si Si O O Si O O O Si O O Si Si O O O O O Si Si O O O Si Si O O Si O O Si O O O O O O O O O Si O Si Si O O O O Si Si O O Si Hf O O O Hf Hf O O O Hf O Hf O Hf Hf O O Hf Hf O O O O Hf O O O O Hf Hf O Hf Hf O O O O O O O O O Hf Hf Hf Hf O O O O O Hf O O Hf O O O O Hf O O O Hf Hf O O O Hf O O O Nb O O O Mg O Nb O Nb O O O Nb O O O Nb O Nb Mg O O O O O", "tags": "1000101110101100011011011111001100111011010100010001010111100101000010001122121211112122222221222112121221121122111212221221111111121222112212211111111111111111111111111", "positions_angstrom": [[9.682, 3.144, 9.572], [0.514, 7.755, 7.833], [7.578, 5.099, 5.872], [5.448, 2.96, 7.226], [9.851, 1.008, 11.118], [6.96, 9.418, 5.654], [3.506, 1.86, 14.117], [9.788, 4.455, 10.521], [2.636, 0.543, 9.337], [1.35, 4.02, 5.287], [0.354, 9.39, 12.343], [0.034, 3.964, 6.272], [1.286, 1.51, 9.365], [3.865, 7.54, 10.576], [3.249, 5.728, 5.517], [6.077, 6.374, 8.125], [7.47, 6.648, 5.298], [9.974, 5.836, 9.673], [10.207, 1.6, 9.658], [3.808, 7.034, 6.282], [7.281, 3.759, 12.236], [8.446, 4.555, 11.438], [5.039, 7.69, 5.453], [6.492, 0.923, 11.686], [0.812, 7.545, 14.153], [7.414, 10.351, 10.777], [5.675, 1.344, 10.292], [4.377, 4.028, 11.066], [6.71, 7.757, 7.558], [0.316, 5.029, 7.463], [6.324, 0.029, 9.532], [1.514, 8.359, 12.87], [4.504, 6.445, 7.656], [2.979, 3.756, 7.358], [7.428, 2.174, 12.139], [2.982, 0.081, 10.784], [0.58, 4.09, 11.496], [4.164, 3.02, 8.183], [6.632, 8.016, 13.428], [5.522, 0.369, 12.788], [4.05, 3.232, 5.035], [1.982, 6.17, 9.287], [5.555, 2.891, 5.619], [10.468, 0.43, 12.479], [9.461, 0.794, 8.466], [3.743, 1.508, 8.591], [9.966, 0.881, 6.936], [5.518, 9.13, 9.591], [0.534, 10.145, 6.623], [2.902, 4.169, 5.767], [2.411, 9.718, 8.363], [6.129, 6.505, 9.732], [6.595, 4.036, 5.107], [5.809, 4.269, 11.783], [0.008, 2.388, 6.659], [3.545, 2.802, 11.726], [7.364, 9.386, 13.862], [3.279, 5.198, 11.449], [1.578, 7.19, 11.73], [0.559, 6.25, 8.474], [9.084, 4.483, 5.706], [5.432, 7.796, 10.475], [1.488, 8.949, 7.277], [4.531, 3.935, 9.475], [8.576, 0.774, 6.126], [6.12, 1.372, 5.444], [6.996, 5.216, 7.407], [7.029, 0.372, 6.38], [2.64, 6.534, 10.727], [2.605, 8.134, 6.391], [6.599, 0.377, 8.005], [6.583, 7.89, 5.934], [1.69, 2.134, 18.548], [2.858, 9.19, 20.273], [6.473, 5.602, 23.957], [1.554, 0.354, 22.151], [4.224, 4.024, 19.855], [2.665, 9.101, 22.433], [6.831, 5.537, 16.467], [9.331, 3.853, 21.953], [2.889, 3.998, 18.419], [1.562, 5.629, 18.581], [0.412, 3.803, 18.066], [9.527, 3.746, 19.764], [4.031, 2.104, 23.922], [1.524, 9.209, 18.53], [0.079, 0.351, 23.538], [4.084, 0.355, 21.957], [9.28, 2.104, 23.913], [2.668, 2.104, 22.442], [7.915, 5.602, 22.429], [9.278, 5.607, 23.909], [6.475, 9.097, 23.958], [3.221, 2.119, 20.204], [1.222, 2.102, 23.965], [5.33, 0.348, 23.542], [4.082, 3.851, 21.958], [0.114, 9.071, 19.978], [0.432, 0.47, 18.264], [6.801, 3.85, 22.15], [4.137, 7.427, 19.816], [5.328, 7.349, 23.536], [6.13, 7.882, 11.934], [5.329, 3.85, 23.543], [7.917, 2.101, 22.435], [5.341, 5.821, 19.581], [0.101, 5.608, 19.966], [1.552, 3.852, 22.152], [5.416, 9.021, 20.104], [5.743, 0.587, 18.666], [9.329, 7.351, 21.946], [6.801, 0.35, 22.148], [8.126, 5.436, 20.221], [1.666, 8.81, 16.48], [6.978, 1.974, 17.772], [0.076, 3.852, 23.541], [6.89, 9.212, 18.701], [2.665, 5.604, 22.436], [1.221, 5.604, 23.959], [9.333, 0.356, 21.951], [7.751, 7.314, 18.501], [4.079, 7.349, 21.952], [6.474, 2.098, 23.962], [4.195, 0.248, 19.861], [8.249, 2.104, 20.282], [0.321, 2.171, 20.096], [9.552, 0.436, 19.832], [5.842, 3.463, 18.846], [8.223, 3.679, 18.117], [6.789, 9.401, 16.483], [2.936, 0.353, 18.291], [0.076, 7.351, 23.533], [8.156, 9.124, 20.309], [1.548, 7.352, 22.141], [4.032, 9.1, 23.908], [7.915, 9.101, 22.428], [6.98, 5.296, 18.517], [0.08, 7.392, 18.065], [6.799, 7.351, 22.14], [1.223, 9.099, 23.958], [9.405, 7.35, 19.776], [9.28, 9.102, 23.903], [4.03, 5.604, 23.913], [4.042, 10.153, 15.827], [8.458, 10.256, 15.142], [9.458, 8.867, 15.871], [5.426, 7.708, 14.52], [7.91, 1.308, 16.019], [0.894, 4.093, 15.987], [9.526, 0.559, 13.815], [5.14, 8.72, 16.086], [2.814, 9.111, 13.326], [1.859, 3.206, 12.592], [7.75, 6.876, 13.804], [2.082, 2.337, 16.49], [5.028, 8.008, 17.79], [0.539, 7.492, 15.986], [1.543, 5.913, 16.508], [5.319, 2.233, 16.48], [1.638, 4.02, 14.153], [3.709, 1.564, 15.837], [9.666, 5.382, 15.556], [7.945, 5.449, 14.995], [3.614, 0.221, 12.562], [8.187, 0.286, 18.351], [2.621, 7.39, 18.54], [7.48, 4.061, 13.843], [2.913, 5.647, 20.342], [1.208, 1.457, 12.81]]}, "structure_after_r2SCAN": {"cell_angstrom": [10.5, 10.5, 29.0], "elements": "O O Si O O O O Si Si O O Si O O O Si O O Si Si Si O O Si O O O Si O O Si Si O O O O O Si Si O O O Si Si O O Si O O Si O O O O O O O O O Si O Si Si O O O O Si Si O O Si Hf O O O Hf Hf O O O Hf O Hf O Hf Hf O O Hf Hf O O O O Hf O O O O Hf Hf O Hf Hf O O O O O O O O O Hf Hf Hf Hf O O O O O Hf O O Hf O O O O Hf O O O Hf Hf O O O Hf O O O Nb O O O Mg O Nb O Nb O O O Nb O O O Nb O Nb Mg O O O O O", "tags": "1000101110101100011011011111001100111011010100010001010111100101000010001122121211112122222221222112121221121122111212221221111111121222112212211111111111111111111111111", "positions_angstrom": [[9.678, 3.199, 9.505], [0.514, 7.755, 7.833], [7.578, 5.099, 5.872], [5.448, 2.96, 7.226], [9.84, 1.14, 11.102], [6.96, 9.418, 5.654], [3.519, 1.996, 14.155], [9.734, 4.499, 10.471], [2.62, 0.553, 9.325], [1.35, 4.02, 5.287], [0.428, 9.567, 12.287], [0.034, 3.964, 6.272], [1.282, 1.539, 9.32], [3.936, 7.45, 10.644], [3.249, 5.728, 5.517], [6.077, 6.374, 8.125], [7.47, 6.648, 5.298], [9.942, 5.884, 9.646], [10.205, 1.657, 9.618], [3.808, 7.034, 6.282], [7.241, 3.838, 12.219], [8.378, 4.601, 11.359], [5.039, 7.69, 5.453], [6.487, 0.976, 11.676], [0.81, 7.767, 14.115], [7.418, 10.404, 10.777], [5.664, 1.369, 10.28], [4.356, 4.022, 11.057], [6.71, 7.757, 7.558], [0.316, 5.029, 7.463], [6.319, 0.047, 9.535], [1.566, 8.519, 12.822], [4.504, 6.445, 7.656], [2.979, 3.756, 7.358], [7.386, 2.25, 12.144], [2.944, 0.104, 10.781], [0.502, 4.189, 11.485], [4.164, 3.02, 8.183], [6.747, 8.189, 13.372], [5.52, 0.417, 12.78], [4.05, 3.232, 5.035], [1.972, 6.186, 9.31], [5.555, 2.891, 5.619], [10.532, 0.603, 12.44], [9.461, 0.794, 8.466], [3.743, 1.508, 8.591], [9.966, 0.881, 6.936], [5.505, 9.148, 9.599], [0.534, 10.145, 6.623], [2.902, 4.169, 5.767], [2.411, 9.718, 8.363], [6.169, 6.514, 9.728], [6.595, 4.036, 5.107], [5.758, 4.346, 11.788], [0.008, 2.388, 6.659], [3.57, 2.786, 11.737], [7.481, 9.569, 13.781], [3.156, 5.132, 11.452], [1.608, 7.291, 11.735], [0.559, 6.25, 8.474], [9.084, 4.483, 5.706], [5.48, 7.803, 10.474], [1.488, 8.949, 7.277], [4.515, 3.957, 9.469], [8.576, 0.774, 6.126], [6.12, 1.372, 5.444], [6.996, 5.216, 7.407], [7.029, 0.372, 6.38], [2.626, 6.555, 10.744], [2.605, 8.134, 6.391], [6.599, 0.377, 8.005], [6.583, 7.89, 5.934], [1.734, 2.483, 18.498], [2.903, 9.541, 20.188], [6.525, 5.957, 23.879], [1.606, 0.709, 22.073], [4.272, 4.371, 19.766], [2.717, 9.456, 22.355], [6.882, 5.842, 16.39], [9.383, 4.207, 21.875], [2.949, 4.35, 18.335], [1.603, 5.968, 18.512], [0.462, 4.142, 18.035], [9.566, 4.089, 19.687], [4.083, 2.459, 23.844], [1.57, 9.539, 18.46], [0.13, 0.705, 23.461], [4.136, 0.709, 21.879], [9.331, 2.458, 23.835], [2.72, 2.458, 22.364], [7.967, 5.956, 22.352], [9.33, 5.961, 23.831], [6.526, 9.452, 23.88], [3.26, 2.46, 20.13], [1.274, 2.457, 23.888], [5.381, 0.703, 23.464], [4.133, 4.206, 21.88], [0.163, 9.405, 19.912], [0.499, 0.806, 18.222], [6.852, 4.204, 22.073], [4.193, 7.762, 19.725], [5.38, 7.703, 23.458], [6.232, 7.953, 11.898], [5.381, 4.204, 23.465], [7.969, 2.455, 22.357], [5.388, 6.152, 19.517], [0.148, 5.951, 19.909], [1.603, 4.206, 22.074], [5.456, 9.358, 20.024], [5.822, 0.931, 18.641], [9.38, 7.705, 21.868], [6.853, 0.705, 22.07], [8.17, 5.78, 20.142], [1.67, 9.155, 16.403], [7.011, 2.293, 17.669], [0.128, 4.206, 23.463], [6.942, 9.544, 18.624], [2.717, 5.958, 22.358], [1.272, 5.959, 23.882], [9.384, 0.71, 21.873], [7.818, 7.654, 18.428], [4.131, 7.704, 21.874], [6.526, 2.453, 23.884], [4.248, 0.59, 19.781], [8.285, 2.446, 20.217], [0.354, 2.512, 20.041], [9.591, 0.772, 19.754], [5.882, 3.816, 18.749], [8.268, 4.007, 18.04], [6.823, 9.713, 16.401], [3.018, 0.701, 18.182], [0.128, 7.706, 23.455], [8.201, 9.48, 20.235], [1.6, 7.707, 22.063], [4.083, 9.454, 23.83], [7.967, 9.455, 22.35], [7.017, 5.624, 18.432], [0.135, 7.719, 18.018], [6.851, 7.706, 22.062], [1.275, 9.453, 23.88], [9.452, 7.684, 19.701], [9.332, 9.457, 23.825], [4.081, 5.959, 23.835], [4.078, 10.334, 15.811], [8.475, 10.522, 15.087], [9.468, 9.152, 15.868], [5.545, 7.906, 14.464], [7.917, 1.606, 15.916], [0.954, 4.388, 15.911], [9.604, 0.757, 13.785], [5.212, 8.932, 16.009], [2.874, 9.232, 13.307], [1.884, 3.418, 12.525], [7.882, 7.059, 13.752], [2.086, 2.632, 16.458], [5.122, 8.27, 17.74], [0.553, 7.824, 15.937], [1.542, 6.222, 16.452], [5.311, 2.474, 16.459], [1.704, 4.211, 14.094], [3.701, 1.754, 15.875], [9.7, 5.507, 15.487], [7.993, 5.616, 14.924], [3.609, 0.388, 12.533], [8.246, 0.616, 18.262], [2.682, 7.732, 18.443], [7.466, 4.214, 13.804], [2.958, 5.995, 20.263], [1.254, 1.65, 12.746]]}, "run_times": ["melt and quench of 2 cells with the learned potential PET-MAD, 64 runs (169 atoms): 3,470 to 7,090 s each on 4 vCPUs (AMD EPYC, Intel Xeon).", "r²SCAN relaxation, 128 runs (169 atoms): 114 to 1,054 s each on 16 vCPUs (AMD EPYC, Intel Xeon).", "HSE06 single point, 4 runs (169 atoms): 475 to 845 s each on 16 vCPUs (AMD EPYC, Intel Xeon)."]}